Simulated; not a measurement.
{"formula": "MgTa2O6", "space_group": "Pbcn", "property": "point defect", "of": {"defect": "W on Ta's site"}, "method": {"name": "HSE06 supercell at one k-point, with the atoms held where r²SCAN left them after a search in PBEsol, and corrected for its size", "program": "VASP 6.6.1, with our DFT code for the band gap and the permittivities, and pydefect 0.10.1 for the correction"}, "notes": ["Charges from +1 to −3 were calculated, in a supercell of 144 atoms whose images lie 11.4 Å apart. There, at one mean-value k-point, away from Γ, VASP relaxed 19 defect structures with PBEsol, and then, with r²SCAN, the best at each charge that the defect held. A relaxation stops, often at its first step in the second functional, once it is predicted to gain under 4 meV more in the first or 8 meV in the second, and that gain is counted. One that runs out of steps may have up to 50 meV left. The size correction (after Kumagai and Oba) uses a static permittivity of 12 to 24 by axis.", "Where W has a partly filled d or f shell, its levels are less sure, since its structures and spins come from semilocal functionals, and a hybrid too can misplace such a shell.", "Each charge's spin was chosen at a k-point that splits degenerate levels, and in PBEsol unless another came close there, so a higher one may be the true one. Only the nearest neighbours are listed, so longer bonds may be left out.", "Spin–orbit coupling is left out, though it is strong in the 5d shell of W, so any level or spin that involves that shell is less sure.", "The remaining notes are on the crystal's structure and ground state.", "In a wide-gap oxide of Ti, V, Nb, Ta, Mo or W, the gap in r²SCAN is typically 0 to 15% below the measured edge of absorption, by our tests."], "caution": "Some of these results are doubtful; see the notes after them.", "structure": {"cell": {"a": 14.19, "b": 5.713, "c": 5.038}, "sites": [["Mg", "4c", 0, 0.1606, 0.25], ["Ta", "8d", 0.1598, 0.3215, 0.7424], ["O", "8d", 0.0793, 0.1155, 0.5902], ["O", "8d", 0.0962, 0.3952, 0.0712], ["O", "8d", 0.2442, 0.3745, 0.4176]], "relaxed_in": "r²SCAN", "starting_structure": "a guess, made by putting other elements into another crystal's structure, and relaxing or resizing it with learned potentials"}, "values": {"host_band_gap_eV": 5.76, "stable_charges": [1, 0, -1, -2, -3], "transition_levels": [{"charges": "+1/0", "above_valence_band_eV": 3.71, "below_conduction_band_eV": 2.05}, {"charges": "0/-1", "above_valence_band_eV": 4.93, "below_conduction_band_eV": 0.82}, {"charges": "-1/-2", "above_valence_band_eV": 5.24, "below_conduction_band_eV": 0.52}, {"charges": "-2/-3", "above_valence_band_eV": 5.42, "below_conduction_band_eV": 0.33}]}, "ground_state": {"method": "r²SCAN", "program": "our DFT code", "energy_above_hull_meV_per_atom": 0, "magnetic_order": "none"}, "notes_on_the_results": {"notes": ["VASP then ran HSE06 on five of the defect's structures and on the perfect cell, with the atoms held. Those are the states that were stable in r²SCAN or might become so, with any other spin that lay lowest in PBEsol but that neither of the two could hold, and the hybrid hasn't tested any other charge. The valence-band top is the perfect cell's highest level, moved by r²SCAN's step from its k-point to the true top, and the gap of 5.8 eV is HSE06's by our DFT code. These values leave out spin–orbit coupling, which narrows the ground state's gap by 0.03 eV.", "As the Fermi level rises through the gap, the defect's charge goes from +1 to 0, then −1, then −2, then −3. (+1/0) lies 3.71 eV above the valence-band top and 2.05 eV below the conduction-band bottom. (0/−1) lies 4.93 eV above the valence-band top and 0.82 eV below the conduction-band bottom. (−1/−2) lies 5.24 eV above the valence-band top and 0.52 eV below the conduction-band bottom. (−2/−3) lies 5.42 eV above the valence-band top and 0.33 eV below the conduction-band bottom.", "Counting from the valence-band top, the study from r²SCAN's energies, in the same gap, has (+1/0) at 3.90 eV; (0/−1) at 4.94 eV; (−1/−2) at 5.19 eV; (−2/−3) at 5.38 eV.", "At a charge of +1, it has 5 O at 1.76 to 1.99 Å, where Ta had 5 O at 1.81 to 2.05 Å. At a charge of 0, with one unpaired electron and 83% of the atoms' spin on one W, it has 5 O at 1.76 to 2.02 Å, where Ta had 5 O at 1.81 to 2.05 Å. At a charge of −1, it has 5 O at 1.77 to 2.10 Å, where Ta had 5 O at 1.81 to 2.05 Å. At a charge of −2, with one unpaired electron and 70% of the atoms' spin on one W, it has 6 O at 1.84 to 2.19 Å, where Ta had 6 O at 1.81 to 2.29 Å, and lies 0.3 Å off the site. At a charge of −3, it has 6 O at 1.87 to 2.21 Å, where Ta had 6 O at 1.81 to 2.29 Å, and lies 0.4 Å off the site.", "The charge −2 is stable by only 0.09 eV, which is within this method's error, so it may not be stable at all. In the study in r²SCAN, the last electron at a charge of −2 and −3 is bound hardly more deeply, if at all, than one that traps itself in the perfect crystal, which gains 0.62 eV with its self-interaction avoided. So it may belong or pass to the host, and those charges may not be stable. In such a compound of Ta, HSE06's gap may be too wide as well as too narrow, and the levels' depths err with it."], "on_the_method": {"known_error": "Twenty donors' levels were 0.13 eV from measured ones on average, but the eight deeper than 0.1 eV were 0.3 off and the worst 1.2."}}, "run_times": {"this_property": ["Our DFT code, r²SCAN single point (36 atoms, 24 k-points): 12 s on 4 vCPUs (Intel Xeon).", "Our DFT code, HSE06 single point with band energies (36 atoms, 18 k-points, bands at 2 k-points): 74 s on 16 vCPUs (AMD EPYC).", "Our DFT code, r²SCAN single point with band energies (36 atoms, 50 k-points, bands at 4 k-points): 5 s on 16 vCPUs (AMD EPYC).", "Our DFT code, r²SCAN DFPT Γ-point phonons, permittivity and Born charges with their ground state (36 atoms, 24 k-points, further k-points of its own for the field's response): 77 s on 16 vCPUs (AMD EPYC).", "pydefect, finite-size charge corrections, 24 runs: 1 to 2 s each on 4 vCPUs, summing to 45 s.", "Its runs, timed or not, include those on the perfect crystal, and the semilocal search for the defect's structures."]}}